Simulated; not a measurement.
{"material": "amorphous C₈₀Si₂₀ at 3.101 g/cm³", "nominal_atomic_percent": {"C": 80.0, "Si": 20.0}, "how_its_cells_were_made": "Learned potentials (NEPs) cooled 6 melts of about 100 atoms (starting temperature 4600 to 5400 K) at 10 to 170 K/ps, at the stated density. Of several coolings of each, the amorphous one of lowest energy was annealed by the learned potential PET-MAD. The amorphous ones were 6 from NEP89. VASP, in r²SCAN+rVV10 without spin, then relaxed each glass's atoms at 0 K. Springs hindered gas molecules from forming while it was hot. The density is an input. So fast a quench leaves far more dangling bonds than a real film has, and the composition may really crystallise or unmix.", "cells": 6, "density": {"method": "It's an input.", "g_per_cm3": 3.1}, "pressure": {"method": "The static pressure at that density, in r²SCAN+rVV10 by our DFT code.", "known_error": "It was within 1.5 GPa of VASP's in 19 films. It depends on the quench, and isn't a prediction of a deposited film's stress.", "caution": "Some of these results are doubtful; see the notes after them.", "gpa": 11.2, "notes_on_the_results": {"caution": ["At this density the quenched network is strongly compressed, so the values below aren't those of a film that is free of stress."]}}, "thermal_conductivity": {"method": "Calculated by the harmonic theory of Allen and Feldman, in r²SCAN+rVV10 without spin, by our plane-wave PAW DFT code. That relaxed each cell's atoms again at its volume, to 0.003 eV/Å, and found its force constants by perturbation theory, at 500 eV and the k-point (¼, ¼, ¼). They were interpolated to 4×4×4 wavevectors. The long-ranged forces of the Born charges are left out in every cell, where the filled and empty levels at that k-point, which may be a defect's, lie within 0.5 eV, and the levels there are smeared by 0.05 eV. A mode's diffusivity sums its couplings to the others by the heat flux, and we gave that sum's delta function a Gaussian's standard deviation of 2.4 to 2.5 meV, which is four spacings of the lower half of the modes. The modes have Bose–Einstein statistics, and the structure is frozen at every temperature. Anharmonicity, the long free paths of sound waves, any electrons' heat and a film's interfaces are left out.", "known_error": "It failed its check, and can read far too low. For 17 films of silicon nitride, silicon and carbon at room temperature, it gave a median 0.7 of the measured value, and 0.4 to 1.0 for eight in ten. It told them apart no better than one constant does. Hydrogenated silicon came out at a third of the measured value, and a bulk diamond-like carbon at under a tenth. Three carbon films read 0.8 to 1.5 at room temperature, and 0.4 to 0.9 at 100 K.", "numerical_tests": "In tests on ten networks' cells, more k-points moved the value at 300 K by 1% or less, and the Born charges' forces by up to 3%. Twice the atoms raised silicon's by 11%. VASP's force constants, with our own sum, agreed within about 1% in one cell.", "cautions": ["Some of these results are doubtful; see the notes after them."], "at_300_k_w_per_m_k": 1.44, "its_standard_error_over_the_cells": 0.03, "by_cell_at_300_k_w_per_m_k": {"1": 1.52, "2": 1.51, "3": 1.32, "4": 1.5, "5": 1.39, "6": 1.4}, "thermal_diffusivity_at_300_k_mm2_per_s": 0.659, "by_temperature_w_per_m_k": {"100 K": 0.426, "150 K": 0.744, "200 K": 1.02, "250 K": 1.25, "300 K": 1.44, "400 K": 1.7, "500 K": 1.87, "600 K": 1.98}, "notes_on_the_results": {"cautions": ["In every cell, halving or doubling the Gaussian changes the value at 100 K by 19 to 27%."]}}, "minimum_thermal_conductivity": {"method": "Cahill and Pohl's formula, for comparison, with the speeds of sound from Voigt's averages of VASP's r²SCAN+rVV10 elastic constants. For those a learned potential proposed how the ions follow a strain.", "known_error": "For 17 films, the value at 300 K was a median 0.75 of the measured one, and 0.55 to 1.5 for eight in ten. It told them apart no better than one constant does.", "longitudinal_and_transverse_speeds_km_per_s": [12.7, 7.48], "at_300_k_w_per_m_k": 1.8, "at_high_temperature_w_per_m_k": 3.8}, "thermodynamics": {"method": "Our harmonic sums over the same r²SCAN+rVV10 modes of our DFT code, at constant volume.", "known_error": "They weren't checked against measurements. They leave out anharmonicity, expansion, the glass transition and the configurational entropy.", "heat_capacity_j_per_g_k": {"100 K": 0.12, "150 K": 0.262, "200 K": 0.416, "250 K": 0.566, "300 K": 0.704, "400 K": 0.934, "500 K": 1.1, "600 K": 1.22}, "vibrational_entropy_at_300_k_j_per_k_and_mole_of_atoms": 6.74, "zero_point_energy_mev_per_atom": 142.0}, "vibrations": {"method": "Our sums over the same harmonic r²SCAN+rVV10 modes and Allen–Feldman diffusivities of our DFT code, with the cells pooled. A participation ratio is 1 where all atoms share a mode's energy equally.", "known_error": "They weren't checked against measurements. In four cells of various glasses, VASP's wavenumbers agreed within about 5 cm⁻¹ (root mean square). So small a cell describes the lowest band poorly, and overstates a localised mode's participation ratio.", "columns": ["per cent of the modes", "their mean diffusivity in mm²/s", "per cent of the conductivity at 300 K", "their mean participation ratio at Γ"], "by_wavenumber_per_cm": {"0 to 100": [0.3, 5.637, 5.3, 0.19], "100 to 200": [3.1, 1.468, 15.1, 0.2], "200 to 300": [6.9, 0.889, 19.2, 0.29], "300 to 400": [9.3, 0.713, 18.6, 0.31], "400 to 500": [9.0, 0.626, 13.7, 0.4], "500 to 600": [9.2, 0.558, 10.4, 0.47], "600 to 700": [9.0, 0.479, 7.2, 0.45], "700 to 800": [9.0, 0.382, 4.6, 0.4], "800 to 900": [8.6, 0.322, 2.9, 0.33], "900 to 1000": [8.0, 0.252, 1.6, 0.28], "1000 to 1100": [7.7, 0.194, 0.9, 0.26], "1100 to 1200": [6.3, 0.137, 0.4, 0.21], "1200 to 1300": [5.0, 0.099, 0.2, 0.16], "1300 to 1400": [3.6, 0.04, 0.0, 0.1], "1400 to 1500": [2.4, 0.028, 0.0, 0.08], "1500 to 1600": [1.6, 0.025, 0.0, 0.06], "1600 to 1700": [0.9, 0.005, 0.0, 0.03], "1700 to 1800": [0.2, 0.002, 0.0, 0.02], "1800 to 1900": [0.1, 0.0, 0.0, 0.02]}}, "run_times": ["r²SCAN+rVV10 relaxation, perturbation theory and Allen–Feldman sums in our DFT code, 6 runs (100 atoms): 292 to 360 s each on 16 vCPUs (AMD EPYC)."]}